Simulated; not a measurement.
{"formula": "Ge3SiO8", "space_group": "P3_221", "property": "point defect", "of": {"defect": "Al on Si's site"}, "method": {"name": "DD-RSH-CAM supercell at one k-point, with the atoms relaxed from where r²SCAN left them after a search in PBEsol, and corrected for its size, with r²SCAN's changes of energy in a larger supercell of 144 atoms", "program": "VASP 6.6.1, with our DFT code for the band gap and the permittivities, and pydefect 0.10.1 for the correction", "known_error": "Four deep acceptors' levels were 0.4 to 1.2 eV deeper than measured; those tests had no larger supercell and no relaxation in the hybrid."}, "notes": ["Charges from +1 to −1 were calculated, in a supercell of 72 atoms whose images lie 9.9 Å apart. There, at one mean-value k-point, away from Γ, VASP relaxed twelve defect structures with PBEsol, and then, with r²SCAN, the best at each charge that the defect held. A relaxation stops, often at its first step in the second functional, once it is predicted to gain under 4 meV more in the first or 8 meV in the second, and that gain is counted. One that runs out of steps may have up to 50 meV left. The size correction (after Kumagai and Oba) uses a static permittivity of 5.5 to 5.7 by axis.", "Only the nearest neighbours are listed, so longer bonds may be left out.", "In our tests on nine oxides of Zn, Cd or main-group metals, DD-RSH-CAM's gap was always wider than the measured one, by 0.7 eV on average. So this gap may be too wide, and levels may lie nearer one edge or both than is given.", "The remaining notes are on the crystal's structure and ground state.", "The gap in r²SCAN is typically 20 to 30% too narrow, by our tests."], "values": {"host_band_gap_eV": 9.08, "stable_charges": [0, -1], "further_charges_may_be_stable": true, "transition_levels": [{"charges": "0/-1", "above_valence_band_eV": 3.49, "below_conduction_band_eV": 5.6}], "capture_of_a_carrier": {"charge_before": 0, "captures": "electron", "zero_phonon_line_eV": 5.6, "relaxation_energy_eV": 1.66, "mean_phonon_energy_meV": 71, "huang_rhys_factor": 23.3, "classical_barrier_to_nonradiative_capture_eV": 2.33, "emission_peak_if_radiative_eV": 3.93, "emission_width_at_300_K_eV": 0.86}}, "structure": {"cell": {"a": 9.944, "c": 5.6}, "sites": [["Ge", "3a", 0.2703, 0, "2/3"], ["Ge", "6c", 0.2274, 0.73, 0.0142], ["Si", "3a", 0.7774, 0, "2/3"], ["O", "6c", 0.0523, 0.7101, 0.109], ["O", "6c", 0.0579, 0.1987, 0.0944], ["O", "6c", 0.1476, 0.4494, 0.4339], ["O", "6c", 0.1943, 0.5485, 0.9233]], "relaxed_in": "r²SCAN", "starting_structure": "an ordered model of a disordered alloy, made by putting other elements into a structure from the Materials Project or the Crystallography Open Database and relaxing it with the learned potential PET-OMat"}, "ground_state": {"method": "r²SCAN", "program": "our DFT code", "energy_above_hull_meV_per_atom": 51, "magnetic_order": "none"}, "notes_on_the_results": {"notes": ["VASP then relaxed the perfect cell and four of the defect's structures in DD-RSH-CAM, on the same lattice. The perfect cell's atoms moved by up to 0.11 Å, which gained 2.17 eV, and the defect's structures were given the same moves beforehand. The valence-band top is the perfect cell's highest level, moved by r²SCAN's step from its k-point to the true top. The gap of 9.08 eV is DD-RSH-CAM's by our DFT code on r²SCAN's structure, plus the 0.58 eV by which relaxing widened it at the cell's k-point. DD-RSH-CAM's share of exact exchange falls from 100% at short range to 36% at long range, which is the inverse of the crystal's electronic permittivity, and is half way between at 0.4 Å.", "With r²SCAN, VASP also relaxed the states that are stable or nearly so in a larger supercell, of 144 atoms whose images lie 11.4 Å apart, and corrected them likewise. That changed their energies by +0.01 eV at 0 and 0.00 eV at −1. DD-RSH-CAM wasn't run in that cell, and its energies at those charges are given the same changes.", "As the Fermi level rises through the gap, the defect's charge goes from 0 to −1. (0/−1) lies 3.49 eV above the valence-band top and 5.60 eV below the conduction-band bottom. No positive state was found to be stable in the gap (but no starting structure put a second hole into the first one's distortion).", "Counting from the valence-band top, the study from r²SCAN's energies, in HSE06's gap of 5.9 eV, has (0/−1) at 2.24 eV. That puts (0/−1) 3.61 eV below HSE06's conduction-band bottom. That study's energy at a charge of 0 isn't plain r²SCAN's, whose self-interaction tends to spread a carrier. The trapped hole's energy is taken from its orbital, as calculated in the same structure without that carrier.", "At a charge of −1, it has 4 O at 1.72 Å, where Si had 4 O at 1.60 Å. At a charge of 0, with one unpaired electron and 89% of the atoms' spin on one O, it has 4 O at 1.68 to 1.88 Å, where Si had 4 O at 1.60 Å.", "At a charge of +1 the run of a structure that isn't among the stable ones in r²SCAN didn't finish soundly, and is left out.", "The defect's own relaxation in DD-RSH-CAM gained 0.71 eV at 0 and 0.03 eV at −1. With self-interaction taken out, the study in r²SCAN traps a hole 2.24 eV from the valence-band top, at a charge of 0. Methods can differ by half an eV or more on such a carrier, even on one structure.", "At a charge of 0 the defect can capture an electron from the conduction-band bottom, which frees 5.60 eV. The atoms then move, by 2.5 amu^½ Å in mass-weighted distance, and give 1.66 eV to phonons, so the emission peaks at 3.93 eV. Of that relaxation, 0.35 eV is the correction for the cell's size, mostly for the ions' polarisation beyond it. The motion and its forces are only those within the cell. By the forces that set off that motion, the phonons' mean energy is 71 meV, and so the Huang–Rhys factor is 23. That makes the band 0.81 eV wide at half its height in the cold, and 0.86 eV at 300 K. The two states' parabolas cross 2.3 eV up, which is the classical barrier to capture without light. Any error in DD-RSH-CAM's gap passes into these energies. Stiff modes rule the phonons' mean energy, so the Huang–Rhys factor is a lower bound. This hybrid's light wasn't checked against measurement."]}, "run_times": {"this_property": ["Our DFT code, r²SCAN DFPT permittivity and Born charges with their ground state (36 atoms, 36 k-points, further k-points of its own for the field's response): 45 s on 16 vCPUs (AMD EPYC).", "Our DFT code, RPA@r²SCAN dielectric matrix at one q-point with its ground state (36 atoms, 2 k-points, 2,000 empty bands, 150 eV screening cutoff): 2.3 min on 16 vCPUs (AMD EPYC).", "Our DFT code, DD-RSH-CAM single point (36 atoms, 16 k-points): 2.1 min on 16 vCPUs (AMD EPYC).", "Our DFT code, DD-RSH-CAM's screened stand-in single point with band energies (36 atoms, 16 k-points, bands at 2 k-points): 2.1 min on 16 vCPUs (AMD EPYC 9R45).", "Our DFT code, r²SCAN single point (36 atoms, 36 k-points): 34 s on 4 vCPUs (Intel Xeon 6975P-C).", "Our DFT code, HSE06 single point with band energies (36 atoms, 16 k-points, bands at 2 k-points): 92 s on 16 vCPUs (AMD EPYC).", "Our DFT code, r²SCAN single point with band energies (36 atoms, 36 k-points, bands at 4 k-points): 26 s on 4 vCPUs (AMD EPYC).", "Our DFT code, r²SCAN DFPT Γ-point phonons, permittivity and Born charges with their ground state (36 atoms, 36 k-points, further k-points of its own for the field's response): 3.3 min on 16 vCPUs (AMD EPYC).", "pydefect, finite-size charge corrections, 25 runs: 2 to 4 s each on 4 vCPUs (AMD EPYC), summing to 64 s.", "Its runs, timed or not, include those on the perfect crystal, and the semilocal search for the defect's structures."]}}